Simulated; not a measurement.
{"formula": "Sr2Pt4Ge3Sb", "space_group": "P-4m2", "property": "relaxed structure and formation energy", "method": {"name": "r²SCAN", "program": "our DFT code", "known_error": "On alloys and other crystals with few anions or none in our tests, it missed measured formation enthalpies by 0.05 eV per atom and volumes by 1.5% on average. Its competing phases and elements may have used any of our builds. Put on one zero, their energies agreed within 0.13 meV per atom in nine of ten, but about one magnetic run in fifty ended in another state."}, "notes": ["A learned potential took the relaxation's first steps, and DFT finished it. No distortion of lower symmetry was looked for, except any that an order of spins or orbitals brings, so the crystal may be unstable against one.", "The values with spin–orbit coupling rest on a further run, with no atom moved. All the others leave it out. In our tests on six compounds, our DFT code and VASP differed by 0.01 eV per atom on average in the coupling's effect on the formation energy.", "The hull is built from a list of measured and predicted phases of these elements, in the same method. Most of those were relaxed by a learned potential and then loosely by DFT, which in a few left the potential's cell as it was.", "In our tests the cohesive energies of 22 transition metals missed by 0.4 eV per atom on average, and a compound carries its elements' errors in proportion.", "The states at the Fermi level are averaged over about 0.1 eV.", "A label such as Pt1 counts that element's sites, in the structure's order.", "The formation energy is relative to fcc Sr (ferromagnetic in r²SCAN, unlike the real metal; the moments lower that metal by about 8 meV per Sr atom), fcc Pt, diamond Ge and rhombohedral Sb.", "Our list of phases has no other structure of this formula, so none was compared."], "values": {"formation_energy_eV_per_atom": -0.829, "energy_above_hull_meV_per_atom": 31, "cohesive_energy_eV_per_atom": 4.88, "band_gap_eV": 0.0, "states_at_fermi_level_per_eV_per_atom": 0.44, "unenhanced_sommerfeld_coefficient_mJ_per_K2_per_mol_of_atoms": 1.04, "density_g_per_cm3": 10.42, "volume_Å3_per_atom": 20.64, "magnetic_order": "none", "formation_energy_with_spin_orbit_eV_per_atom": -0.805, "band_gap_with_spin_orbit_eV": 0.0, "states_at_fermi_level_with_spin_orbit_per_eV_per_atom": 0.45, "dimensions_of_bonding": 3, "is_polar": false, "nearest_neighbours_Å": {"Pt–Ge": 2.5, "Pt–Sb": 2.64, "Sr–Pt": 3.35}, "neighbours": {"Sr": "8 Pt (4 at 3.35 and 4 at 3.42 Å), 7 Ge (2 at 3.42, 4 at 3.45 and 1 at 3.66 Å) and 2 Sb at 3.42 Å", "Pt1 and Pt2": "4 Ge at 2.55 Å, 4 Pt at 3.20 Å and 4 Sr at 3.35 Å", "Pt3": "3 Ge (1 at 2.50 and 2 at 2.64 Å), 2 Sb at 2.64 Å and 4 Sr at 3.42 Å", "Ge1": "4 Pt at 2.64 Å, 4 Sb at 3.20 Å and 4 Sr at 3.42 Å [distorted cuboctahedron]", "Ge2": "5 Pt (1 at 2.50 and 4 at 2.55 Å) and 5 Sr (4 at 3.45 and 1 at 3.66 Å)", "Sb": "4 Pt at 2.64 Å, 4 Ge at 3.20 Å and 4 Sr at 3.42 Å"}, "shortest_distances_of_other_pairs_Å": {"Ge–Ge": 3.98}, "lowest_mixture_of_other_formulas": [{"formula": "SrPt2Ge2", "space_group": "P2_1/c", "share_of_atoms": 0.5, "formation_energy_eV_per_atom": -0.858, "structure_is_by_analogy": true}, {"formula": "SrPt2GeSb", "space_group": "P2_1/m", "share_of_atoms": 0.5, "formation_energy_eV_per_atom": -0.861, "structure_is_from": "OQMD"}], "energy_above_that_mixture_meV_per_atom": 31}, "structure": {"cell": {"a": 4.526, "c": 10.075}, "sites": [["Sr", "2g", 0, 0.5, 0.2456], ["Pt", "1a", 0, 0, 0], ["Pt", "1b", 0.5, 0.5, 0], ["Pt", "2g", 0, 0.5, 0.6343], ["Ge", "1c", 0.5, 0.5, 0.5], ["Ge", "2g", 0, 0.5, 0.8825], ["Sb", "1d", 0, 0, 0.5]], "relaxed_in": "r²SCAN", "before_relaxation": {"source": "a calculated one from the Alexandria database", "space_group": "P-4m2", "cell": {"a": 4.529, "c": 10.29}, "sites": [["Sr", "2g", 0, 0.5, 0.2437], ["Pt", "1a", 0, 0, 0], ["Pt", "1b", 0.5, 0.5, 0], ["Pt", "2g", 0, 0.5, 0.6362], ["Ge", "1c", 0.5, 0.5, 0.5], ["Ge", "2g", 0, 0.5, 0.8808], ["Sb", "1d", 0, 0, 0.5]]}}, "notes_on_the_results": {"notes": ["No lower state came from starting with parallel spins."]}, "run_times": {"relaxation_and_ground_state": ["The learned potential PET-MAD, first guess at the structure, which DFT may not use (10 atoms): 10 s on 4 vCPUs (AMD EPYC).", "Our DFT code, r²SCAN single point, 5 runs (10 atoms): from 14 s (192 k-points, light settings) to 27 s (432 k-points) on 4 vCPUs (AMD EPYC), summing to 1.7 min.", "Our DFT code, r²SCAN relaxation (10 atoms, 192 k-points, 4 steps): 12 s on 16 vCPUs (AMD EPYC).", "Our DFT code, r²SCAN single point with band energies (10 atoms, 216 k-points, bands at 121 k-points): 15 s on 16 vCPUs (AMD EPYC).", "Our DFT code, r²SCAN single point with density of states (10 atoms, 147 k-points, 1,176-point k-mesh for the density of states): 14 s on 16 vCPUs (AMD EPYC).", "Our DFT code, r²SCAN+SOC single point with density of states (10 atoms, 147 k-points, 1,176-point k-mesh for the density of states): 50 s on 16 vCPUs (AMD EPYC).", "Together these used 32 vCPU-minutes."]}}